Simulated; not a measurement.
{"step": "RuH(PF2)2* → RuH(PF2)* + PF2*", "face": "Ru(0001)", "about": "Part of a network of reactions for the thermal atomic layer deposition of Ru on itself. The slab was cut from the crystal at rev-vdW-DF2's lattice (a = 2.711, c = 4.276 Å), and is 6.4 Å thick, with its lowest 50% of atoms held. In rev-vdW-DF2's tests of this slab with Cl, CO and an adatom, a finer k-mesh than the energies' moved an energy of adsorption by up to 0.01 eV (0.5%), a wider cell (where the site was the same) by 0.01 eV (0.6%), and more held layers by 0.07 eV (3.3%), where the percentages are of those energies' mean size.", "method": "Plane-wave PAW DFT in our DFT code. rev-vdW-DF2 made the structures and vibrations, from starts that learned potentials proposed, and r²SCAN+rVV10, optB88-vdW and RPBE are single points on those structures. optB88-vdW is close kin to rev-vdW-DF2, so their agreement shows little, and RPBE has no dispersion, so it binds large fragments too weakly. A star marks what is adsorbed. Each fragment is alone in its cell on a clean face, where a film that grows is crowded and rough. Energies are electronic, with no zero-point energy unless they say so. The slab is Ru64, with its lowest 32 atoms held, in a cell of 1.02 nm² by 22.5 Å, with a dipole correction. Its k-mesh is 2×2 shifted for structures and 3×3 shifted for energies, which are extrapolated from a Gaussian smearing of 0.2 eV. Each energy had a search for lower electronic states. rev-vdW-DF2's also tested for a magnet, and the other methods have spin only where it found one. Wavenumbers are with the slab held still, so by the reduced mass the stretch of a bond to one of its atoms is too low, by up to about half where that atom is much the lighter. Reactants and products are each at their lowest found, and apart, from runs that aren't among those timed here. Atoms count as bonded within 1.22 times the sum of their covalent radii plus 0.1 Å, and hollows of different stacking aren't told apart.", "search": "The learned potential PET-MAD began 18 scans and 40 guesses with the bonds half made, and refined the lowest, which it also tried at 24 other places. Another learned potential climbed from 32 copies of the lowest tops. DFT tried 3 of the lowest paths, and a lower one may exist. Moves between sites and conformers are taken to be faster than the step. One calculator jumped between all these structures, which is the likely cause of any warning on its trajectory's energy.", "known_errors": ["Against 15 barriers of small molecules on Ru, Rh, Ir and NiAl, derived from measurements (three are those of functionals that match molecular beams, one of them RPBE), the mean absolute error was 0.41 eV (46% of the mean size) in rev-vdW-DF2, 0.50 (55%) in r²SCAN+rVV10, 0.35 (39%) in optB88-vdW and 0.16 (18%) in RPBE. On average rev-vdW-DF2 put the 7 from the gas 0.56 eV (77%) too low, the 5 splittings on the surface 0.29 eV (31%) too low and the 3 recombinations 0.28 eV (22%) too high. In rev-vdW-DF2, 29 differences between them of over 0.2 eV (0.87 on average) were 58% off, and 86% had the right sign. So rev-vdW-DF2 missed our pass mark (0.2 eV and 25%, with differences under 50% off and 85% right in sign). RPBE met it. Trends between faces are barely tested. No measured case had a halogen, a precursor or a large ligand, or was on Mo or a silicide.", "In all 26 whole reactions that were checked against tabulated enthalpies (of metal halides, carbonyls and RuO₄), all four methods put the way from the gaseous precursor to the film too far uphill, by a mean 1.6 to 1.9 eV a molecule (47% to 57% of the mean size). Their spread doesn't show this error, and how it's shared among the steps is unknown.", "A random 162 steps were searched again on PET-MAD alone, about three times as hard and from another seed. In rev-vdW-DF2 its top was over 0.1 eV lower (about 14% of a typical barrier) in 24, and that much higher in 11. Only 10 of the lower ones were converged saddles that lead to the products, and those were at most 0.5 eV lower.", "As a test of the program alone, VASP made r²SCAN+rVV10 single points on the same structures for 1099 steps of smaller fragments without spin. Its barriers differed from our DFT code's by a mean 0.004 eV (0.6% of their mean size), and by at most 0.03."], "outcome": "The top is a saddle that was converged on DFT's forces, with a negative curvature along its mode. DFT relaxations from its two sides gave the structures before and after it. Those could stop at 0.05 eV/Å, so either may be a shelf and no true minimum.", "top_above_the_reactants_eV": {"r²SCAN+rVV10": 0.44, "optB88-vdW": 0.43, "RPBE": 0.41}, "reaction_energy_eV": {"rev-vdW-DF2": -0.02, "r²SCAN+rVV10": -0.07, "optB88-vdW": -0.04, "RPBE": -0.08, "range": "0.06 eV, of values near zero (0.05 eV without RPBE)", "signs": "too near zero to tell"}, "rates": {"about": "By transition-state theory, at kT/h over the highest in free energy of the top and the two sides, with no tunnelling, diffusion or count of equivalent paths. Where two fragments meet, a constant is per site, and is to be multiplied by both coverages. The adsorbate's atoms vibrate harmonically on a rigid slab, with imaginary modes and those under 50 cm⁻¹ raised to that, which understates the entropy of what is loosely bound.", "°C": [200, 300, 400], "forward": {"rev-vdW-DF2_zero_point_change_to_the_top_eV": 0.02, "rev-vdW-DF2_prefactor_over_the_top_at_300_°C_per_s": "2.0e+12", "log10_rate_constant_per_s": {"rev-vdW-DF2": [7.1, 8.0, 8.6], "r²SCAN+rVV10": [7.5, 8.3, 8.9], "optB88-vdW": [7.5, 8.3, 8.9], "RPBE": [7.8, 8.6, 9.1], "range": [0.7, 0.6, 0.5], "range_without_RPBE": [0.4, 0.3, 0.3]}}, "backward": {"rev-vdW-DF2_zero_point_change_to_the_top_eV": -0.01, "rev-vdW-DF2_prefactor_over_the_top_at_300_°C_per_s": "1.7e+12", "log10_rate_constant_per_s": {"rev-vdW-DF2": [7.0, 8.0, 8.6], "r²SCAN+rVV10": [6.9, 7.9, 8.5], "optB88-vdW": [7.3, 8.1, 8.8], "RPBE": [7.1, 8.0, 8.7], "range": [0.4, 0.2, 0.3], "range_without_RPBE": [0.4, 0.2, 0.3]}}}, "in_rev-vdW-DF2": {"apart": {"RuH(PF2)2*": "Ru to 3 Ru; P to 3 Ru (×2); H to 1 Ru", "RuH(PF2)*": "Ru to 3 Ru; P to 1 Ru; H to 1 Ru", "PF2*": "P to 3 Ru"}, "along_the_path": {"before": {"eV_against_the_top_on_the_structures_mesh": -0.19, "parting_Ru1–P6_Å": 2.97, "bonded": "Ru to 3 Ru; P to 2 Ru (×2); H to 1 Ru"}, "top": {"eV_against_the_top_on_the_structures_mesh": 0.0, "parting_Ru1–P6_Å": 3.57, "bonded": "Ru to 4 Ru; P to 1 Ru; P to 2 Ru; H to 1 Ru"}, "after": {"eV_against_the_top_on_the_structures_mesh": -0.02, "parting_Ru1–P6_Å": 3.81, "bonded": "Ru to 3 Ru; P to 1 Ru; P to 2 Ru; H to 1 Ru"}}, "at_the_top": {"bonds_to_the_slab_Å": {"Ru1–Ru(s)": [2.38, 2.56, 3.01, 3.13], "P3–Ru(s)": [2.27], "P6–Ru(s)": [2.25, 2.26], "H8–Ru(s)": [1.78]}, "own_bonds_Å": {"Ru1–P3": 2.21, "F2–P3": 1.6, "P3–F4": 1.61, "F5–P6": 1.61, "P6–F7": 1.6, "Ru1–H8": 1.76}, "bader_charge_e": -0.3, "bader_charges_e": {"Ru1": 0.13, "F2": -0.8, "P3": 1.52, "F4": -0.8, "F5": -0.8, "P6": 1.42, "F7": -0.8, "H8": -0.17}, "work_function_eV": {"clean": 5.3, "with_it": 5.44}, "d_band_centre_of_the_bonded_atoms_when_clean_eV": -1.46, "largest_move_of_a_slab_atom_Å": 0.11, "wavenumbers_cm-1": "30i 31 48 90 118 126 135 144 154 165 183 228 232 300 349 383 398 404 733 750 764 783 956 1410", "structure_Å": "Ru1 0.00 0.00 2.04; F2 1.95 2.32 3.30; P3 1.93 1.04 2.34; F4 3.12 0.26 3.09; F5 -3.47 0.25 2.91; P6 -3.43 -0.98 1.86; F7 -3.43 -2.10 3.01; H8 -0.80 1.55 1.82; Ru(s) -2.05 -1.03 0.09; Ru(s) -0.73 1.43 0.05; Ru(s) 0.70 -1.07 0.04; Ru(s) 2.04 1.35 0.09; Ru(s) -4.81 -1.02 0.07"}}, "run_times": ["a search for a fragment's poses with the learned potential PET-MAD (72 atoms): 614 s on 16 vCPUs (AMD EPYC).", "a search for a step's saddles with the learned potential PET-MAD (72 atoms): 1,371 s on 16 vCPUs (AMD EPYC).", "rev-vdW-DF2 search for a saddle and its ends in our DFT code, with the learned potential PET-MAD choosing the steps (72 atoms): 2,717 s on 16 vCPUs (Intel Xeon).", "rev-vdW-DF2 relaxation of a slab in our DFT code (64 atoms): 29 s on 16 vCPUs (AMD EPYC).", "rev-vdW-DF2 single point on a slab in our DFT code, with a search for lower electronic states, 3 runs (64 to 72 atoms): 16 to 310 s each on 16 vCPUs (AMD EPYC).", "r²SCAN+rVV10 single point on a slab in our DFT code, with a search for lower electronic states, 2 runs (64 to 72 atoms): 130 to 380 s each on 16 vCPUs (AMD EPYC, Intel Xeon).", "optB88-vdW single point on a slab in our DFT code, with a search for lower electronic states, 2 runs (64 to 72 atoms): 32 to 50 s each on 16 vCPUs (AMD EPYC).", "RPBE single point on a slab in our DFT code, with a search for lower electronic states, 2 runs (64 to 72 atoms): 24 to 63 s each on 16 vCPUs (AMD EPYC, Intel Xeon).", "searches for saddles and their ends with a learned potential, and not DFT (72 atoms): 15 s on one shared H100.", "rev-vdW-DF2 force constants of an adsorbate by finite differences in our DFT code, 2 runs (72 atoms): 243 to 413 s each on 16 vCPUs (AMD EPYC, Intel Xeon)."]}